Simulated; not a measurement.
{"formula": "Sr3BiMn2Ti2O12", "space_group": "C2/m", "property": "altermagnetism and spin splitting", "method": {"name": "r²SCAN+U (U = 1.7 eV on Mn and 1.4 eV on Ti)", "program": "dft", "known_error": "Its classing of a given order agreed with a second analysis for all 137 antiferromagnets in our tests, so it is as sure as the calculated order and structure."}, "notes": ["These values belong to the calculated collinear order, which may well not be the real one, and another order would have others.", "In the calculated order, spins are opposed in all of the Mn–Mn pairs at 3.81 Å and in none at 3.97 Å. The real crystal's pattern can be another.", "The values leave out spin–orbit coupling.", "The remaining notes are on the crystal's structure and ground state.", "In our tests on oxides, the gap in r²SCAN with a U missed measured ones by 0.5 eV on average, and was about as often too wide as too narrow.", "r²SCAN+U can choose the wrong magnetic order, or give one to a crystal that really has none."], "caution": "The crystal's structure or ground state is in some doubt; see the notes after the results.", "structure": {"cell": {"a": 9.609, "b": 5.442, "c": 9.563, "beta": 110.92}, "sites": [["Sr", "2a", 0, 0, 0], ["Sr", "4i", 0.2463, 0, 0.7445], ["Bi", "2d", 0, 0.5, 0.5], ["Mn", "4i", 0.1277, 0, 0.3764], ["Ti", "4i", 0.378, 0, 0.1262], ["O", "2b", 0, 0.5, 0], ["O", "2c", 0, 0, 0.5], ["O", "4e", 0.25, 0.25, 0], ["O", "4f", 0.25, 0.25, 0.5], ["O", "4i", 0.2699, 0, 0.2605], ["O", "8j", 0.0087, 0.2468, 0.2524]], "relaxed_in": "r²SCAN+U (U = 1.7 eV on Mn and 1.4 eV on Ti)", "starting_structure": "a calculated one from the Materials Project"}, "values": {"is_altermagnet": false, "largest_spin_moment_within_a_sphere_μB": 2.95}, "ground_state": {"method": "r²SCAN+U", "program": "dft", "energy_above_hull_meV_per_atom": 45, "magnetic_order": "antiferromagnetic"}, "notes_on_the_results": {"notes": ["It isn't an altermagnet, since a translation takes one spin's atoms to the other's, which makes the two spins' bands the same at every k-point. None of the orders that were searched is one.", "The remaining notes are on the crystal's structure and ground state.", "The crystal's relaxation began in space group R-3m with 20 atoms in the primitive cell, and didn't keep that symmetry.", "Against the structure on which the magnetic orders were first compared, the lowest one's relaxation strains the crystal by up to 1.8% and shifts atoms by up to 0.15 Å."]}}